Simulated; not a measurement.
{"series": "CH2CHCH2* + O* → CH2CCH2* + OH*, on the clean faces of conductors", "what_changes": "the face", "about": "These values are gathered from the members' own records, and the series may have further members that aren't given here. A pair of members is compared in the methods that have both. The methods disagree on it if two put it in opposite orders, each by more than any stated margin, and it's otherwise too close to tell if one is within that margin. Signs are counted likewise. A percentage is null where the mean size is within the margin. Agreement between methods doesn't show that they're right.", "quantities": [{"quantity": "the reaction's energy, in eV", "methods_and_checks": ["Plane-wave PAW DFT. rev-vdW-DF2 made the structures and vibrations, from starts that learned potentials proposed, and r²SCAN+rVV10, optB88-vdW and RPBE are single points on those structures. optB88-vdW is close kin to rev-vdW-DF2, so their agreement shows little, and RPBE has no dispersion, so it binds large fragments too weakly. A star marks what is adsorbed. Each fragment is alone in its cell on a clean face, where a film that grows is crowded and rough. Energies are electronic, with no zero-point energy unless they say so. Against 9 binding energies of H, O and small molecules on Ru, Rh and Ir, derived from measurements, the mean absolute error was 0.33 eV (29% of the mean size) in rev-vdW-DF2, 0.49 (43%) in r²SCAN+rVV10, 0.33 (29%) in optB88-vdW and 0.29 (25%) in RPBE. In rev-vdW-DF2, all of them were too strong. RPBE's error is mostly that of NH₃ and two alkanes, which it binds too weakly or not at all. In rev-vdW-DF2, 7 differences between them of over 0.2 eV (0.61 on average) were 25% off, and 100% had the right sign. So rev-vdW-DF2 missed our pass mark (0.2 eV and 25%, with differences under 50% off and 85% right in sign). Trends between faces are barely tested. No measured case had a halogen, a precursor or a large ligand, or was on Mo or a compound."], "members": [{"member": "Cu(111)", "rev-vdW-DF2": 0.37, "r²SCAN+rVV10": 0.32, "optB88-vdW": 0.44, "RPBE": 0.48}, {"member": "Ir(111)", "rev-vdW-DF2": 0.21, "r²SCAN+rVV10": 0.18, "optB88-vdW": 0.27, "RPBE": 0.22}, {"member": "Ir(211)", "rev-vdW-DF2": 0.42, "r²SCAN+rVV10": 0.42, "optB88-vdW": 0.46, "RPBE": 0.51}, {"member": "Mo(111)", "rev-vdW-DF2": 0.53, "r²SCAN+rVV10": 0.52, "optB88-vdW": 0.54, "RPBE": 0.38}, {"member": "Mo(321)", "rev-vdW-DF2": 0.64, "r²SCAN+rVV10": 0.66, "optB88-vdW": 0.81, "RPBE": 0.91}, {"member": "Pt(111)", "rev-vdW-DF2": 0.23, "r²SCAN+rVV10": 0.19, "optB88-vdW": 0.28, "RPBE": 0.21}, {"member": "Ru(0001)", "rev-vdW-DF2": 0.62, "r²SCAN+rVV10": 0.71, "optB88-vdW": 0.58, "RPBE": 0.53}], "agreement": {"margin": 0.05, "all methods but RPBE": {"on_each_member's_sign": {"agree": 7, "disagree": 0}, "on_each_pair's_order": {"agree": 17, "disagree": 0, "too_close_to_tell": 4}}, "all methods": {"on_each_member's_sign": {"agree": 7, "disagree": 0}, "on_each_pair's_order": {"agree": 13, "disagree": 2, "too_close_to_tell": 6}}, "r²SCAN+rVV10 against rev-vdW-DF2": {"on_each_member's_sign": {"agree": 7, "disagree": 0}, "on_each_pair's_order": {"agree": 18, "disagree": 0, "too_close_to_tell": 3}, "mean_difference": -0.00286, "mean_absolute_difference_as_percent_of_the_mean_size": 7.9, "mean_absolute_difference_in_changes_between_members_as_percent_of_their_mean_size": 25.6}, "optB88-vdW against rev-vdW-DF2": {"on_each_member's_sign": {"agree": 7, "disagree": 0}, "on_each_pair's_order": {"agree": 17, "disagree": 0, "too_close_to_tell": 4}, "mean_difference": 0.0514, "mean_absolute_difference_as_percent_of_the_mean_size": 14.6, "mean_absolute_difference_in_changes_between_members_as_percent_of_their_mean_size": 34.5}, "RPBE against rev-vdW-DF2": {"on_each_member's_sign": {"agree": 7, "disagree": 0}, "on_each_pair's_order": {"agree": 14, "disagree": 2, "too_close_to_tell": 5}, "mean_difference": 0.0314, "mean_absolute_difference_as_percent_of_the_mean_size": 24.5, "mean_absolute_difference_in_changes_between_members_as_percent_of_their_mean_size": 79.4}}}, {"quantity": "the barrier, as the rise from the reactants to the highest of them, the top and the products, in eV", "methods_and_checks": ["Plane-wave PAW DFT. rev-vdW-DF2 made the structures and vibrations, from starts that learned potentials proposed, and r²SCAN+rVV10, optB88-vdW and RPBE are single points on those structures. optB88-vdW is close kin to rev-vdW-DF2, so their agreement shows little, and RPBE has no dispersion, so it binds large fragments too weakly. A star marks what is adsorbed. Each fragment is alone in its cell on a clean face, where a film that grows is crowded and rough. Energies are electronic, with no zero-point energy unless they say so. Against 15 barriers of small molecules on Ru, Rh, Ir and NiAl, derived from measurements (three are those of functionals that match molecular beams, one of them RPBE), the mean absolute error was 0.41 eV (46% of the mean size) in rev-vdW-DF2, 0.50 (55%) in r²SCAN+rVV10, 0.35 (39%) in optB88-vdW and 0.16 (18%) in RPBE. On average rev-vdW-DF2 put the 7 from the gas 0.56 eV (77%) too low, the 5 splittings on the surface 0.29 eV (31%) too low and the 3 recombinations 0.28 eV (22%) too high. In rev-vdW-DF2, 29 differences between them of over 0.2 eV (0.87 on average) were 58% off, and 86% had the right sign. So rev-vdW-DF2 missed our pass mark (0.2 eV and 25%, with differences under 50% off and 85% right in sign). RPBE met it. Trends between faces are barely tested. No measured case had a halogen, a precursor or a large ligand, or was on Mo or a silicide."], "members": [{"member": "Cu(111)", "rev-vdW-DF2": 1.12, "r²SCAN+rVV10": 1.21, "optB88-vdW": 1.19, "RPBE": 1.17}, {"member": "Ir(111)", "rev-vdW-DF2": 1.39, "r²SCAN+rVV10": 1.48, "optB88-vdW": 1.49, "RPBE": 1.49}, {"member": "Ir(211)", "rev-vdW-DF2": 2.17, "r²SCAN+rVV10": 2.27, "optB88-vdW": 2.26, "RPBE": 2.63}, {"member": "Mo(111)", "rev-vdW-DF2": 1.22, "r²SCAN+rVV10": 1.25, "optB88-vdW": 1.29, "RPBE": 1.22}, {"member": "Mo(321)", "rev-vdW-DF2": 1.6, "r²SCAN+rVV10": 1.71, "optB88-vdW": 1.74, "RPBE": 1.84}, {"member": "Pt(111)", "rev-vdW-DF2": 1.59, "r²SCAN+rVV10": 1.71, "optB88-vdW": 1.65, "RPBE": 1.64}, {"member": "Ru(0001)", "rev-vdW-DF2": 1.52, "r²SCAN+rVV10": 1.65, "optB88-vdW": 1.49, "RPBE": 1.45}], "agreement": {"margin": 0.05, "all methods but RPBE": {"on_each_member's_sign": {"agree": 7, "disagree": 0}, "on_each_pair's_order": {"agree": 18, "disagree": 0, "too_close_to_tell": 3}}, "all methods": {"on_each_member's_sign": {"agree": 7, "disagree": 0}, "on_each_pair's_order": {"agree": 18, "disagree": 0, "too_close_to_tell": 3}}, "r²SCAN+rVV10 against rev-vdW-DF2": {"on_each_member's_sign": {"agree": 7, "disagree": 0}, "on_each_pair's_order": {"agree": 19, "disagree": 0, "too_close_to_tell": 2}, "mean_difference": 0.0957, "mean_absolute_difference_as_percent_of_the_mean_size": 6.3, "mean_absolute_difference_in_changes_between_members_as_percent_of_their_mean_size": 9.2}, "optB88-vdW against rev-vdW-DF2": {"on_each_member's_sign": {"agree": 7, "disagree": 0}, "on_each_pair's_order": {"agree": 19, "disagree": 0, "too_close_to_tell": 2}, "mean_difference": 0.0714, "mean_absolute_difference_as_percent_of_the_mean_size": 5.3, "mean_absolute_difference_in_changes_between_members_as_percent_of_their_mean_size": 14.8}, "RPBE against rev-vdW-DF2": {"on_each_member's_sign": {"agree": 7, "disagree": 0}, "on_each_pair's_order": {"agree": 18, "disagree": 0, "too_close_to_tell": 3}, "mean_difference": 0.119, "mean_absolute_difference_as_percent_of_the_mean_size": 9.1, "mean_absolute_difference_in_changes_between_members_as_percent_of_their_mean_size": 51.6}}}]}